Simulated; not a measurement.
{"formula": "Y2C3", "space_group": "I-43d", "property": "Seebeck coefficient against doping and temperature", "of": {"carriers": "holes"}, "method": {"name": "Boltzmann equation at a constant relaxation time, on HSE06's bands with spin–orbit coupling, as our own script fitted them to its levels and r²SCAN's", "program": "The DFT code and BoltzTraP2 26.3.1", "known_error": "In our tests on five undoped semimetals at 300 K, it had the wrong sign in two, and missed the measured coefficients by 8 to 79 μV/K, while it gave another, Fe₂VAl, a false gap of about 1 eV. In later tests with the DFT code on ScAs and WSi₂, whose bands overlap by over 1 eV, it had the right signs, and missed their small coefficients by up to 7 μV/K. Our only test on a doped crystal whose bands overlap by over 0.1 eV in r²SCAN was Cu₃SbSe₄, which is really a semiconductor, and there it missed measured coefficients by up to 370 μV/K."}, "notes": ["BoltzTraP2 interpolated the bands from 307 k-points that symmetry leaves distinct, and misses further points near the edges by about 1 meV.", "Each mass is that of one parabolic band with as many holes and the same conductivity or Seebeck coefficient. Those are of the holes alone, and count the undoped crystal's own among them.", "While one sign of carrier conducts, the coefficient depends on how the relaxation time changes with energy, and not on its length. The second set of values has scattering in proportion to the density of states, which in doped crystals missed measurements by more, nearly always falling short, and sometimes had the wrong sign. Among undoped semimetals it had the measured sign in CoSi, NbP, NbAs, TaAs and ScAs, but on r²SCAN's bands not in Fe₂VAl.", "Doping only moves the Fermi level in the static crystal's bands, which is crude at 10²¹ per cm³. Phonon drag and polarons are left out, and whether the crystal can be so doped or so heated isn't calculated."], "caution": "Some of these results are doubtful; see the notes after them.", "structure": {"cell": {"a": 8.243}, "sites": [["Y", "16c", 0.0501, 0.0501, 0.0501], ["C", "24d", 0.2944, 0, 0.25]], "relaxed_in": "r²SCAN", "starting_structure": "a calculated one from the Materials Project"}, "values": {"net_doping_per_cm3": [1e+18, 1e+19, 1e+20, 1e+21], "seebeck_coefficient_microvolt_per_K": {"300 K": [-11, -10, -4, 39], "600 K": [-7, -6, -1, 41], "900 K": [-11, -11, -7, 29]}, "seebeck_coefficient_with_scattering_by_density_of_states_microvolt_per_K": {"300 K": [-24, -23, -16, 13], "600 K": [-52, -52, -48, -12], "900 K": [-57, -57, -56, -38]}, "conductivity_over_relaxation_time_1e18_per_ohm_m_s": {"300 K": [32, 32, 32, 40], "600 K": [41, 41, 41, 45], "900 K": [50, 50, 50, 52]}, "undoped_seebeck_coefficient_microvolt_per_K": {"300 K": -11, "600 K": -7, "900 K": -11}, "undoped_seebeck_coefficient_with_scattering_by_density_of_states_microvolt_per_K": {"300 K": -24, "600 K": -52, "900 K": -57}, "undoped_conductivity_over_relaxation_time_1e18_per_ohm_m_s": {"300 K": 32, "600 K": 41, "900 K": 50}, "undoped_carriers_of_each_sign_per_cm3": {"300 K": 3.2e+20, "600 K": 5.1e+20, "900 K": 7.4e+20}, "fermi_level_below_the_valence_band_top_eV": {"300 K": [0.16, 0.16, 0.16, 0.23], "600 K": [0.15, 0.15, 0.16, 0.22], "900 K": [0.14, 0.14, 0.15, 0.21]}, "conductivity_mass_in_electron_masses": {"300 K": [0.49, 0.5, 0.52, 0.75], "600 K": [0.69, 0.69, 0.71, 0.88], "900 K": [0.9, 0.9, 0.92, 1.1]}, "seebeck_mass_in_electron_masses": {"300 K": [1.4, 1.4, 1.5, 1.9], "600 K": [1.7, 1.7, 1.7, 1.9], "900 K": [1.8, 1.8, 1.9, 1.9]}, "highest_power_factor_over_relaxation_time_1e10_W_per_m_K2_s": {"300 K": 6.2, "600 K": 7.7, "900 K": 4.4}, "doping_at_that_power_factor_per_cm3": {"300 K": 1e+21, "600 K": 1e+21, "900 K": 1e+21}, "seebeck_coefficient_at_that_power_factor_microvolt_per_K": {"300 K": 39, "600 K": 41, "900 K": 29}, "overlap_of_these_bands_eV": 0.21}, "ground_state": {"method": "r²SCAN", "program": "dft", "energy_above_hull_meV_per_atom": 70, "magnetic_order": "none"}, "notes_on_the_results": {"notes": ["The bands are r²SCAN's, corrected by a fit to HSE06's own levels at 46 k-points. Near the edges the fit misses a point that is left out of it by about 12 meV, on average.", "The bands have an overlap of 0.21 eV, against an overlap of 0.17 eV in r²SCAN with spin–orbit coupling. A narrow gap or an overlap can change much with the method, and these results with it.", "Within 0.3 eV of their top, the valence bands have maxima at a point near k = (0.47, 0, 0) (6 valleys), at Γ (one valley, 0.06 eV lower) and at Γ (one valley, shared by 2 bands, 0.12 eV lower). Here k is in the reciprocal axes of the conventional cell. Valleys with a barrier of under 15 meV between them count as one.", "If the real crystal has a gap, even HSE06 may leave it too narrow or closed, since the structure was relaxed without one, which can move the bonds that set it.", "The undoped crystal's own electrons and holes change the coefficient by 10 μV/K or more up to 10²¹ per cm³ at 300 K, up to 10²¹ at 600 K and up to 10²¹ at 900 K, and the second set's often at heavier doping and lower temperature too. Those values, of which some even have their sign reversed, hang on the overlap, and on giving electrons and holes the same relaxation time.", "The undoped values hang on the overlap, and the coefficient above all on the assumption that electrons and holes have the same relaxation time.", "The highest power factor is sought among the dopings of 10¹⁷ to 10²¹ per cm³ that give the coefficient the carriers' own sign, and leave the Fermi level within 0.5 eV of the overlap. At 300, 600 and 900 K it is still rising at one of those limits. At 300, 600 and 900 K its coefficient is under 100 μV/K in size, so the carriers' own conduction of heat would leave a poor thermoelectric."]}, "run_times": {"this_property": ["r²SCAN+SOC single point with band energies, 8 runs (20 atoms, 6×6×6 k-mesh): from 12 s (bands at 4 k-points) to 72 s (bands at 86 k-points) on 16 vCPUs (AMD EPYC), summing to 5.7 min.", "Gaussian-process model of a hybrid's correction to the bands, 4 runs: 3 to 5 s each on 4 vCPUs (AMD EPYC), summing to 15 s.", "HSE06+SOC single point with band energies, 4 runs (20 atoms, 3×3×3 k-mesh, light settings): from 7.2 min (bands at 9 k-points) to 8.6 min (bands at 12 k-points) on 32 vCPUs (AMD EPYC), summing to 32 min.", "BoltzTraP2, band interpolation and Boltzmann transport (20 atoms, 24 bands, 307 irreducible k-points): 12 s on 4 vCPUs (AMD EPYC).", "BoltzTraP2, band interpolation and search for valleys (20 atoms, 24 bands, 307 irreducible k-points): 8 s on 4 vCPUs (AMD EPYC).", "Together these used 18 vCPU-hours."]}}